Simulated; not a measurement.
{"formula": "Bi2Si3O9", "space_group": "P6_3/m", "property": "point defect", "of": {"defect": "Sn on Bi's site"}, "method": {"name": "HSE06 supercell at one k-point, with the atoms held where r²SCAN left them after a search in PBEsol, and corrected for its size", "program": "VASP 6.6.1, with our DFT code for the band gap and the permittivities, and pydefect 0.10.1 for the correction", "known_error": "Twenty donors' levels were 0.13 eV from measured ones on average, but the eight deeper than 0.1 eV were 0.3 off and the worst 1.2."}, "notes": ["Charges from +1 to −1 were calculated, in a supercell of 84 atoms whose images lie 9.5 Å apart. There, at one mean-value k-point, away from Γ, VASP relaxed eight defect structures with PBEsol, and then, with r²SCAN, the best at each charge that the defect held. A relaxation stops, often at its first step in the second functional, once it is predicted to gain under 4 meV more in the first or 8 meV in the second, and that gain is counted. One that runs out of steps may have up to 50 meV left. The size correction (after Kumagai and Oba) uses a static permittivity of 7.3 to 11.1 by axis.", "Only the nearest neighbours are listed, so longer bonds may be left out.", "In such a compound of Bi, HSE06's gap may be too wide as well as too narrow, and the levels' depths err with it.", "The remaining notes are on the crystal's structure and ground state.", "With spin–orbit coupling a gap in r²SCAN is usually too narrow, so it needn't be nearer the real one than the gap without."], "structure": {"cell": {"a": 6.844, "c": 9.51}, "sites": [["Bi", "4f", "1/3", "2/3", 0.0252], ["Si", "6h", 0.2793, 0.0653, 0.25], ["O", "6h", 0.0565, 0.8102, 0.25], ["O", "12i", 0.0787, 0.6632, 0.6086]], "relaxed_in": "r²SCAN", "starting_structure": "a calculated one from the Materials Project"}, "values": {"host_band_gap_eV": 5.09, "stable_charges": [1, 0, -1], "transition_levels": [{"charges": "+1/0", "above_valence_band_eV": 1.91, "below_conduction_band_eV": 3.17}, {"charges": "0/-1", "above_valence_band_eV": 2.3, "below_conduction_band_eV": 2.79}]}, "ground_state": {"method": "r²SCAN", "program": "our DFT code", "energy_above_hull_meV_per_atom": 3, "magnetic_order": "none"}, "notes_on_the_results": {"notes": ["VASP then ran HSE06 on three of the defect's structures and on the perfect cell, with the atoms held. Those are the states that were stable in r²SCAN or might become so, and the hybrid hasn't tested any other charge. The valence-band top is the perfect cell's highest level, moved by r²SCAN's step from its k-point to the true top, and the gap of 5.1 eV is HSE06's by our DFT code. These values leave out spin–orbit coupling, which narrows the ground state's gap by 0.31 eV.", "As the Fermi level rises through the gap, the defect's charge goes from +1 to 0, then −1. (+1/0) lies 1.91 eV above the valence-band top and 3.17 eV below the conduction-band bottom. (0/−1) lies 2.30 eV above the valence-band top and 2.79 eV below the conduction-band bottom.", "Counting from the valence-band top, the study from r²SCAN's energies, in the same gap, has (+1/0) at 1.91 eV; (0/−1) at 2.35 eV.", "At a charge of −1, it has 3 O at 2.18 Å, where Bi had 3 O at 2.15 Å. At a charge of 0, with one unpaired electron and 56% of the atoms' spin on one Sn, it has 3 O at 2.06 Å, where Bi had 3 O at 2.15 Å. At a charge of +1, it has 6 O at 2.02 to 2.29 Å, where Bi had 3 O at 2.15 Å.", "The remaining notes are on the crystal's structure and ground state.", "Without spin–orbit coupling, a wide gap in r²SCAN of an oxide of Bi is typically within about 10% of the measured edge of absorption."]}, "run_times": {"this_property": ["Our DFT code, r²SCAN single point (28 atoms, 48 k-points): 11 s on 4 vCPUs (AMD EPYC).", "Our DFT code, r²SCAN single point (28 atoms, 144 k-points): 8 s on 16 vCPUs (AMD EPYC).", "Our DFT code, HSE06 single point (28 atoms, 18 k-points): 41 s on 16 vCPUs (AMD EPYC).", "Our DFT code, r²SCAN single point with band energies (28 atoms, 75 k-points, bands at 4 k-points): 20 s on 4 vCPUs (AMD EPYC).", "Our DFT code, r²SCAN DFPT Γ-point phonons, permittivity and Born charges with their ground state (28 atoms, 48 k-points, further k-points of its own for the field's response): 85 s on 16 vCPUs (Intel Xeon).", "pydefect, finite-size charge corrections, 9 runs: 2 to 3 s each on 4 vCPUs, summing to 20 s.", "Its runs, timed or not, include those on the perfect crystal, and the semilocal search for the defect's structures."]}}